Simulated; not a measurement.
{"formula": "Y3Ag2", "space_group": "I4/mmm", "property": "altermagnetism and spin splitting", "method": {"name": "r²SCAN", "program": "dft", "known_error": "Its classing of a given order agreed with a second analysis for all 137 antiferromagnets in our tests, so it is as sure as the calculated order and structure."}, "notes": ["These values belong to the calculated collinear order, which may well not be the real one, and another order would have others.", "The remaining notes are on the crystal's structure and ground state.", "r²SCAN can give a metal moments that are too large, or that the real one lacks, and can choose the wrong order."], "structure": {"cell": {"a": 3.625, "c": 19.636}, "sites": [["Y", "2a", 0, 0, 0], ["Y", "4e", 0, 0, 0.1847], ["Ag", "4e", 0, 0, 0.4064]], "relaxed_in": "r²SCAN", "starting_structure": "a calculated one from the Alexandria database"}, "values": {"is_altermagnet": false, "largest_spin_moment_within_a_sphere_μB": 0.25}, "ground_state": {"method": "r²SCAN", "program": "dft", "energy_above_hull_meV_per_atom": 13, "magnetic_order": "antiferromagnetic"}, "notes_on_the_results": {"notes": ["In the calculated order, spins are parallel out to 6.28 Å, and opposed in 1/5 of the Y2–Y2 pairs at 7.25 Å and in 1/4 at 8.11 Å. An element's sites are numbered as they come in the structure. The real crystal's pattern can be another.", "It isn't an altermagnet, since a translation takes one spin's atoms to the other's, which makes the two spins' bands the same at every k-point. None of the orders that were searched is one."]}}